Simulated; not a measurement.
{"formula": "U2Mo3Si4", "space_group": "P2_1/c", "property": "surface energy and work function", "of": {"face": "(1 0 0)", "termination": "Si, with U at 0.63 Å beneath it as cut"}, "method": {"name": "r²SCAN on a slab", "program": "dft", "known_error": "In our r²SCAN tests on four faces of Fe and Ni, work functions were 0.25 to 1.0 eV too low, and Fe's mean surface energy matched measurement; other magnets' are untested."}, "notes": ["The slab was started in the crystal's magnetic order, and no other was tried at the face.", "Its f electrons can settle in other orbitals than the crystal's, which isn't checked directly. In our tests that moved a metal's surface energy by about 0.1 J/m², and made an oxide's far too high.", "The surface stress is rough: in our test on one face of a metal, it went from 0.8 to 1.9 N/m with the mesh and the thickness.", "The moments are sizes, for each element's outermost atoms, however deep those lie. Each is within a sphere whose radius is about 0.4 of its atom's shortest bond, so a change in that bond at the face changes the value by that alone.", "The slab is bare and stoichiometric. A learned potential (PET-OMat) chose its cut and starting positions, from which r²SCAN relaxed it. A reconstruction may have been missed, and no other thickness was tried.", "The values leave out spin–orbit coupling.", "The remaining notes are on the crystal's structure and ground state.", "A partly filled 5f shell has several states in r²SCAN, and a calculation can end in one that is up to 0.1 eV per atom above the lowest, with another gap and another ranking of the magnetic orders. In our tests, r²SCAN's volumes for metals with moments on uranium ran from 4% too small to 7% too large.", "DFT can miss strong correlation in the 5f bands of uranium, so the real states at the Fermi level may be quite different.", "r²SCAN can give a metal moments that are too large, or that the real one lacks, and can choose the wrong order."], "caution": "The crystal's structure or ground state is in some doubt; see the notes after the results.", "structure": {"cell": {"a": 6.901, "b": 6.935, "c": 6.729, "beta": 109.41}, "sites": [["U", "4e", 0.3116, 0.1659, 0.4412], ["Mo", "2a", 0, 0, 0], ["Mo", "4e", 0.2569, 0.6648, 0.2464], ["Si", "4e", 0.0036, 0.6332, 0.8689], ["Si", "4e", 0.4079, 0.5435, 0.6265]], "relaxed_in": "r²SCAN", "starting_structure": "a calculated one from the Materials Project", "slab": {"atoms": 36, "thickness_A": 13.0, "surface_cell": {"a": 6.73, "b": 6.93, "gamma": 90.0}}}, "values": {"surface_energy_J_per_m2": 1.66, "work_function_eV": 3.84, "tensile_surface_stress_averaged_over_directions_N_per_m": 2.7, "outer_atoms_move_out_from_slab_middle_A": {"Si": -0.03}, "moment_within_spheres_of_topmost_atoms_μB": {"U": 2.3, "Mo": 0.08}, "their_moment_within_spheres_in_the_crystal_μB": {"U": 1.97, "Mo": 0.14}}, "ground_state": {"method": "r²SCAN", "program": "dft", "energy_above_hull_meV_per_atom": 0, "magnetic_order": "ferromagnetic"}, "notes_on_the_results": {"notes": ["The cut breaks 17.1 U–Si (2.93 to 3.03 Å), 8.6 Mo–Si (2.62 Å), 8.6 U–Mo (3.24 Å), 4.3 Si–Si (2.51 Å) and 4.3 U–U (3.36 Å) bonds per nm², for the two new faces together.", "The remaining notes are on the crystal's structure and ground state.", "The ground state's moments on uranium are the spins alone, without the orbital moments that spin–orbit coupling brings. The real moments on uranium, and their order, may be quite different, and in many such metals they vanish."]}, "run_times": {"this_property": ["The learned potential PET-OMat, first guess at the structure, which DFT may not use (18 atoms): 15 s on 4 vCPUs (AMD EPYC).", "The learned potential PET-OMat, screening and relaxations of candidate slabs, 3 runs (at most 96 atoms): from 48 s (1 face) to 3.7 min (15 faces) on 16 vCPUs (AMD EPYC), summing to 5.8 min.", "r²SCAN relaxation in a fixed cell, 5 runs (spin-polarised, cell with vacuum): from 4.4 min to 12 min (both of those: 36 atoms, 36 k-points, 6 steps) on 16 vCPUs (Intel Xeon), summing to 38 min.", "r²SCAN single point, 9 runs (spin-polarised): from 1.7 min (18 atoms, 720 k-points) to 11 min (72 atoms, 32 k-points, cell with vacuum) on 16 vCPUs (Intel Xeon), summing to 49 min.", "Together these used 25 vCPU-hours.", "These runs were for 5 cuts of its faces together."]}}